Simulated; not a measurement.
{"formula": "Pt15AgZn4", "space_group": "P4/mmm", "property": "orbital make-up of the electronic states", "method": {"name": "r²SCAN, with Löwdin's projections of the states", "program": "our DFT code", "known_error": "In our tests on 61 crystals, our DFT code and VASP agreed within 0.05 eV on a centre and 1 point on a share nine times in ten, but another choice of orbitals often changes a share by 10 to 60% of itself, and typically moves a centre by 0.1 eV, or by 0.3 for an early metal's d and 0.7 for a metal's p."}, "notes": ["Our DFT code projects the states on free atoms' orbitals, made orthogonal by Löwdin's method, and our own script averages over energy, so counts and shares are approximate.", "A shell's centre is the mean energy of the middle 80% of its filled states, over all its element's atoms, and its marks are the means around their 10% and 90% points. Its count includes its share of the bonds, so a formally empty shell has one too.", "In our tests against measurement (in arXiv:1505.05245 and arXiv:2007.11150), r²SCAN put the d states of Zn and Cd 1.6 to 3.2 eV too high.", "Energies are from the Fermi level, and states are counted down to −12 eV, or −17 for Zn 3d. A shell may have gaps between its marks, so its centre is a mean and needn't be a level. Weight in a distant band can pull a mark far out, and the centre too.", "Densities of states are of both spins, and are converged to about 5%, except beside narrow peaks and in dips. Those at the Fermi level are averaged over about 0.1 eV, so beside a steep edge they take in its tail.", "The rest of the states lies in shells that aren't named, such as most elements' outer s, or in no orbital, as between the atoms. Most metals' empty p shells aren't projected on, so their neighbours' counts and shares take in part of that weight.", "These states are calculated without spin–orbit coupling, which would split Pt 5d."], "values": {"filled_shells": {"Pt 5d": {"electrons_per_atom": 9.0, "centre_eV": -3.31, "lower_mark_eV": -6.0, "upper_mark_eV": -1.0}, "Ag 4d": {"electrons_per_atom": 9.8, "centre_eV": -4.64, "lower_mark_eV": -6.2, "upper_mark_eV": -2.0}, "Zn 3d": {"electrons_per_atom": 10.0, "centre_eV": -7.18, "lower_mark_eV": -7.5, "upper_mark_eV": -5.9}}, "states_at_the_fermi_level_per_eV_per_atom": 0.82, "mean_states_per_eV_per_atom_in_ranges_from_the_fermi_level": {"−1.5 to 0 eV": 1.02, "−0.3 to 0 eV": 0.73, "0 to 0.3 eV": 0.82, "0 to 1.5 eV": 0.38}, "shares_at_the_fermi_level_percent": {"Pt 5d": 79, "Ag 4d": 1, "the rest": 20}, "states_at_the_fermi_level_per_eV_per_atom_of_its_element": {"Pt 5d": 0.87, "Ag 4d": 0.13, "Zn 3d": 0.016}}, "structure": {"cell": {"a": 3.914, "c": 19.514}, "sites": [["Pt", "1a", 0, 0, 0], ["Pt", "2e", 0, 0.5, 0.5], ["Pt", "2g", 0, 0, 0.2028], ["Pt", "2g", 0, 0, 0.4005], ["Pt", "4i", 0, 0.5, 0.1045], ["Pt", "4i", 0, 0.5, 0.3016], ["Ag", "1c", 0.5, 0.5, 0], ["Zn", "2h", 0.5, 0.5, 0.2027], ["Zn", "2h", 0.5, 0.5, 0.4013]], "relaxed_in": "r²SCAN", "starting_structure": "a calculated one from the Alexandria database"}, "ground_state": {"method": "r²SCAN", "program": "our DFT code", "energy_above_hull_meV_per_atom": 14, "magnetic_order": "none"}, "notes_on_the_results": {"notes": ["Within 1.5 eV of the Fermi level the density of states, per eV and atom and averaged over about 0.1 eV, is highest (1.74) at −1.35 eV. Within 1.5 eV of the Fermi level it is lowest (0.098) at the upper end of that range."]}, "run_times": {"this_property": ["Our DFT code, r²SCAN single point with density of states (20 atoms, 243 k-points, 1,156-point k-mesh for the density of states): 95 s on 16 vCPUs (Intel Xeon)."]}}